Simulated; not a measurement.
{"formula": "SnWF5", "space_group": "C2/c", "property": "orbital make-up of the electronic states", "method": {"name": "r²SCAN+U (U = 3 eV on W), with Löwdin's projections of the states", "program": "our DFT code", "known_error": "In our tests on eleven compounds of Cr to Ni, VASP's U, which acts on other orbitals than our DFT code's, gave the d states 1 to 9 points more of the valence edge, in one made the lowest empty state another band's, and moved the d states' centre up by up to 0.4 eV and the anion's p down by up to 0.6 in the five where those were compared, while another choice of orbitals often changes a share by 10 to 60% of itself."}, "notes": ["Our DFT code projects the states on free atoms' orbitals, made orthogonal by Löwdin's method, and our own script averages over energy, so counts and shares are approximate.", "A shell's centre is the mean energy of the middle 80% of its filled states, over all its element's atoms, and its marks are the means around their 10% and 90% points. Its count includes its share of the bonds, so a formally empty shell has one too.", "What a shell has below the lowest energy that is counted, as in the 2s bands of N, O and F, is left out, so its count can be short.", "Energies are from the valence-band top, and states are counted down to −12 eV, or −17 for Sn 5s. A shell may have gaps between its marks, so its centre is a mean and needn't be a level. Weight in a distant band can pull a mark far out, and the centre too.", "The U lowers the filled states of the shell that it acts on and raises the empty ones, so these figures depend on its size.", "The shares of the highest filled and the lowest empty state are means over any states that are degenerate with them. Those within 0.3 eV can differ, since a flatter band nearby can outweigh that state.", "The rest of the states lies in shells that aren't named, such as most elements' outer s, or in no orbital, as between the atoms. Most metals' empty p shells aren't projected on, so their neighbours' counts and shares take in part of that weight.", "These states are calculated without spin–orbit coupling, which would split Sn 5p and W 5d.", "The remaining notes are on the crystal's structure and ground state.", "The gap in r²SCAN+U may be too narrow, but a U on Mo or W can also open a gap in a crystal that is really a metal.", "The magnetic orders were compared without spin–orbit coupling, which is strong on W, and can change which is lowest.", "r²SCAN+U can choose the wrong magnetic order, or give one to a crystal that really has none."], "caution": "The crystal's structure or ground state is in some doubt; see the notes after the results.", "values": {"filled_shells": {"Sn 5s": {"electrons_per_atom": 1.8, "centre_eV": -4.0, "lower_mark_eV": -8.2, "upper_mark_eV": -1.4}, "Sn 5p": {"electrons_per_atom": 0.8, "centre_eV": -4.92, "lower_mark_eV": -6.8, "upper_mark_eV": -1.3}, "W 5d": {"electrons_per_atom": 3.8, "centre_eV": -2.41, "lower_mark_eV": -6.7, "upper_mark_eV": -0.1}, "F 2p": {"electrons_per_atom": 5.6, "centre_eV": -5.23, "lower_mark_eV": -7.0, "upper_mark_eV": -3.7}}, "shares_within_0.3_eV_of_the_valence_band_top_percent": {"W 5d": 70, "F 2p": 25, "Sn 5s": 2, "Sn 5p": 2, "the rest": 1}, "shares_within_0.3_eV_of_the_conduction_band_bottom_percent": {"Sn 5p": 67, "W 5d": 6, "F 2p": 5, "Sn 5s": 1, "the rest": 22}, "shares_of_the_highest_filled_state_percent": {"W 5d": 62, "F 2p": 31, "Sn 5s": 4, "Sn 5p": 2, "the rest": 2}, "shares_of_the_lowest_empty_state_percent": {"Sn 5p": 66, "W 5d": 6, "F 2p": 4, "the rest": 24}}, "structure": {"cell": {"a": 7.328, "b": 7.506, "c": 7.778, "beta": 97.89}, "sites": [["Sn", "4e", 0, 0.4608, 0.25], ["W", "4a", 0, 0, 0], ["F", "4e", 0, 0.8979, 0.25], ["F", "8f", 0.1036, 0.2346, 0.1218], ["F", "8f", 0.2745, 0.0698, 0.5091]], "relaxed_in": "r²SCAN+U (U = 3 eV on W)", "starting_structure": "a calculated one from the Alexandria database"}, "ground_state": {"method": "r²SCAN+U", "program": "our DFT code", "energy_above_hull_meV_per_atom": 25, "magnetic_order": "antiferromagnetic"}, "notes_on_the_results": {"notes": ["The remaining notes are on the crystal's structure and ground state.", "The crystal's relaxation moved far from the starting structure.", "The lowest calculated mixture of competing phases rests on the fitted energy of W, with which that metal's compounds are usually off by 0.1 eV for each of its atoms, and seldom by over 0.3. Alloys and other metal-rich compounds of W are left out in r²SCAN+U, and one of them might lower the mixture."]}, "run_times": {"this_property": ["Our DFT code, r²SCAN+U single point with density of states (28 atoms, 4×4×4 k-mesh, 8×8×8 k-mesh for the density of states, spin-polarised): 1.8 min on 16 vCPUs (AMD EPYC)."]}}